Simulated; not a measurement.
{"formula": "ZrSiO4", "space_group": "I4_1/amd", "property": "point defect", "of": {"defect": "interstitial Si"}, "method": {"name": "r²SCAN supercell at one k-point, searched from several starting structures in PBEsol, relaxed in VASP, given its energies by single points in our DFT code, corrected for its size, and set against HSE06's band edges, with VASP's changes of energy in a larger supercell of 252 atoms", "program": "VASP 6.6.1 for the supercells' structures, with our DFT code for their energies, our DFT code for the band edges and the permittivity, and pydefect 0.10.1 for the correction", "known_error": "This sort of defect wasn't checked systematically, but donors' levels deeper than 0.1 eV were 0.4 eV from measured ones on average, and anion vacancies' 0.6 eV; formation energies were 0.5 eV off for Schottky and Frenkel pairs, nearly all in halides, and a like calculation of neutral oxygen vacancies was 0.8 eV off; those tests had no larger supercell. All those tests but the oxygen vacancies' had VASP's energies for the supercells, and not our DFT code's. The cells weren't relaxed again in our DFT code, which would usually change the energies only slightly. A capture's relaxation and emission peak are more sensitive to that."}, "notes": ["Charges from +4 to −4 were calculated, in a supercell of 96 atoms whose images lie 11.1 Å apart. There, at one mean-value k-point, away from Γ, VASP relaxed 43 defect structures with PBEsol, and then, with r²SCAN, the best at each charge that the defect held. A relaxation stops, often at its first step in the second functional, once it is predicted to gain under 4 meV more in the first or 8 meV in the second, and that gain is counted. One that runs out of steps may have up to 50 meV left. The size correction (after Kumagai and Oba) uses a static permittivity of 11.9 to 12.6 by axis.", "The remaining notes are on the crystal's structure and ground state.", "The gap in r²SCAN is typically 20 to 30% too narrow, by our tests."], "values": {"host_band_gap_eV": 6.45, "stable_charges": [4, 2, 0, -2, -4], "transition_levels": [{"charges": "+4/+2", "above_valence_band_eV": 4.14, "below_conduction_band_eV": 2.3}, {"charges": "+2/0", "above_valence_band_eV": 4.69, "below_conduction_band_eV": 1.76}, {"charges": "0/-2", "above_valence_band_eV": 5.26, "below_conduction_band_eV": 1.18}, {"charges": "-2/-4", "above_valence_band_eV": 5.94, "below_conduction_band_eV": 0.5}], "formation_energy_with_fermi_level_at_valence_band_top_eV": {"+4": -9.97, "+3": -5.02, "+2": -1.68, "+1": 3.48, "0": 7.69, "-1": 13.08, "-2": 18.22, "-3": 24.31, "-4": 30.11}, "formation_energy_with_fermi_level_in_mid_gap_eV": 2.92, "growth_for_these_energies": {"favours_the_defect": "most", "chemical_potentials_from_elements_at_0_K_eV": {"Si": 0.0}, "in_equilibrium_with": ["elemental Si"]}, "opposite_growth": {"chemical_potentials_from_elements_at_0_K_eV": {"Si": -7.11}, "in_equilibrium_with": ["O₂ gas at 1000 K and 1 bar", "solid ZrO₂ from the Materials Project"], "adds_to_formation_energy_eV": 7.11}, "capture_of_a_carrier": {"charge_before": 0, "captures": "hole", "zero_phonon_line_eV": 4.21, "relaxation_energy_eV": 1.29, "mean_phonon_energy_meV": 65, "huang_rhys_factor": null, "classical_barrier_to_nonradiative_capture_eV": null, "emission_peak_if_radiative_eV": 2.91, "emission_width_at_300_K_eV": 0.74}}, "structure": {"origin_choice": 2, "cell": {"a": 6.624, "c": 5.989}, "sites": [["Zr", "4a", 0, 0.75, 0.125], ["Si", "4b", 0, 0.25, 0.375], ["O", "16h", 0, 0.066, 0.1959]], "relaxed_in": "r²SCAN", "starting_structure": "a measured one from the Crystallography Open Database"}, "ground_state": {"method": "r²SCAN", "program": "our DFT code", "energy_above_hull_meV_per_atom": 0, "magnetic_order": "none"}, "notes_on_the_results": {"notes": ["Aligned by the mean electrostatic potential, HSE06's valence-band top lies 0.81 eV below r²SCAN's, and its conduction-band bottom 0.40 eV above r²SCAN's, whose gap is 5.23 eV with the supercell's settings. Unless it is said below, a deep level stays put while those edges move, so its depth changes by that edge's shift.", "The formation energies and levels are from single points in our DFT code with r²SCAN, at the same k-point, on the structures that VASP relaxed: the perfect cell's and the defect's at charges of +4, +3, +2, +1, 0, −1, −2, −3 and −4. The elements' energies are our DFT code's too, as the chemical potentials are. The structures, the spins, the orbitals that decide which states count, the changes in the larger supercell and the relaxation that follows a capture are VASP's. So are r²SCAN's own gap and band edges above, and the energy by which the perfect crystal traps a carrier, which therefore compares only roughly with the energies here.", "With r²SCAN, VASP also relaxed the states that are stable or nearly so in a larger supercell, of 252 atoms whose images lie 14.5 Å apart, and corrected them likewise. That changed their energies by +0.11 eV at +4, +0.02 eV at +3, −0.01 eV at +2, −0.12 eV at +1, −0.06 eV at 0, −0.08 eV at −1, +0.06 eV at −2, +0.08 eV at −3 and +0.02 eV at −4. The results include those changes, while the structures, the relaxation that follows a capture and any other state's energy are the first cell's. Counting from the valence-band top, the first cell alone gave (+4/+2) at 4.21 eV; (+2/0) at 4.71 eV; (0/−2) at 5.20 eV; (−2/−4) at 5.96 eV. A still larger cell might move the formation energy by up to as much again, either way.", "The level (+4/+2) takes more than one electron at once (negative U), and there the charge +3 lies 0.81 eV higher. The level (+2/0) takes more than one electron at once (negative U), and there the charge +1 lies 0.48 eV higher. The level (0/−2) takes more than one electron at once (negative U), and there the charge −1 lies 0.12 eV higher. The level (−2/−4) takes more than one electron at once (negative U), and there the charge −3 lies 0.15 eV higher.", "At a charge of +2, it has 5 O at 1.71 to 1.97 Å. At a charge of +4, it has 6 O at 1.75 to 1.82 Å. At a charge of 0, it has 3 O at 1.85 to 2.02 Å and 1 Si at 2.16 Å. At a charge of −2, it has 2 O at 2.01 to 2.07 Å and 2 Si at 2.18 to 2.22 Å. At a charge of −4, it has 2 Si at 2.19 to 2.27 Å, 4 O at 2.47 to 2.61 Å and 3 Zr at 2.50 to 2.68 Å, and 2 O atoms have moved 0.7 to 0.9 Å away from it.", "At a charge of 0 the defect can capture a hole from the valence-band top, which frees 4.21 eV. The atoms then move, by 5.7 amu^½ Å in mass-weighted distance, and give 1.29 eV to phonons, so the emission peaks at 2.91 eV. Of that relaxation, 0.33 eV is the correction for the cell's size, mostly for the ions' polarisation beyond it. The motion and its forces are only those within the cell. By the forces that set off that motion, the phonons' mean energy is 65 meV. That makes the band 0.68 eV wide at half its height in the cold, and 0.74 eV at 300 K. The classical barrier to capture and the Huang–Rhys factor are too sensitive to the small forces that were left on the initial structure to be given. Any error in HSE06's gap passes into these energies. This capture is at the level (+1/0), 4.21 eV above the valence-band top and 2.24 eV below the conduction-band bottom. That isn't among the levels above, since the state at a charge of +1 misses being stable by 0.48 eV where it comes nearest. In that state, with one unpaired electron and 55% of the atoms' spin on one Zr, it has 3 O at 1.80 to 1.86 Å, and one O atom has moved 0.8 Å away from it. Stiff modes rule the phonons' mean energy, and far softer ones the atoms' motion, so a Huang–Rhys factor made from that energy couldn't be trusted. The hole is taken from its band's edge, though by this method it first traps itself in this crystal, by 0.32 eV, which would lower the zero-phonon line by as much. In our tests in GaN, this method's emission peaks were 0.15 to 0.9 eV too low.", "O₂ is taken as no richer than at 1000 K and 1 bar, and all else is at 0 K. With the Fermi level less than 2.49 eV above the valence-band top its energy is below zero, so it would form until it had pushed the Fermi level back.", "The size correction reaches 3.0 eV in the first supercell, so the energy at a charge of +4 and +3 is less sure. By this method, the last electron at a charge of −4 is bound hardly more deeply, if at all, than one that traps itself in the perfect crystal, which gains 0.57 eV with its self-interaction avoided. So it may belong or pass to the host, and that charge may not be stable. Each charge's spin was chosen in PBEsol, at a k-point that splits degenerate levels, so a higher one may be the true one. Only its likeliest places were calculated, so a lower one may have been missed. Only the nearest neighbours are listed, so longer bonds may be left out. HSE06 often makes so wide a gap too narrow, by a few tenths of an eV or, in the widest, by over 2 eV, so levels may lie further from one edge or both than is given, and one just inside the true gap may be missed. The edges' error also passes into the formation energies of charged states, and of those with a shallow or localised carrier."]}, "run_times": {"this_property": ["Our DFT code, r²SCAN single point, 11 runs: from 5 s (12 atoms, 4×4×4 k-mesh) to 1.9 min (97 atoms, 1 k-point, spin-polarised, charged cell) on 4 vCPUs, summing to 13 min.", "Our DFT code, HSE06 single point with band energies (12 atoms, 45 k-points, bands at 5 k-points): 21 s on 16 vCPUs (AMD EPYC).", "Our DFT code, r²SCAN single point with band energies (12 atoms, 192 k-points, bands at 4 k-points): 8 s on 4 vCPUs (AMD EPYC).", "Our DFT code, r²SCAN DFPT Γ-point phonons, permittivity and Born charges with their ground state (12 atoms, 4×4×4 k-mesh, further k-points of its own for the field's response): 8 s on 16 vCPUs (AMD EPYC).", "pydefect, finite-size charge corrections, 55 runs: 2 to 3 s each on 4 vCPUs, summing to 2.0 min.", "Its runs, timed or not, include those on the perfect crystal, and any on an element, but not those behind its hull of competing phases."]}}